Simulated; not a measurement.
{"material": "amorphous SiO₂/largely crystalline HfO₂ with an oxide layer of 50% Sm and 50% Te", "family": "dipole layers between amorphous silica and largely crystalline hafnia", "design": {"dopant": "Sm", "codopant": "Te", "share": 50}, "added_cations_1e14_per_cm2": {"Sm": 3.63, "Te": 3.63}, "method": "Learned potentials made this structure. NEP89 quenched the two films, and PET-MAD relaxed them, and then, with every mass set to 25 u, melted the middle of the stack at 5000 K, held it at 3200 K for 4.5 ps, cooled it to 1400 K in 9 ps and then to 100 K, and relaxed it. r²SCAN in our DFT code at 500 eV (PAW, Γ point, dipole correction) then relaxed it for up to 12 steps, towards 0.12 eV/Å. Atoms tagged 0 stayed where the potentials put them, and those tagged 2 moved as one body. The undoped stacks' and crystalline oxides' values were calculated beforehand in our DFT code, with the same PAW files. A threshold shift is the vacuum step of a blank, which is the same stack with a layer of HfO₂, less this stack's. The learned potential is poor for open 4f shells, so it melted Y in place of Sm, and only the DFT relaxation tells the two apart. There Sm is trivalent, with its 4f electrons held in the core, so their levels are left out of the gap.", "check_against_measurements": "This method missed its check: for six elements, differences between mean shifts were 0.32 V off, where 0.25 was allowed and predicting no change gives 0.44. That supports a large change's direction, and not its size. The other quantities are unchecked. No measured shift was compared for Sm. No measured shift was compared for Te.", "limits": "There is no silicon channel, gate metal or fixed charge, and the layer was put at the interface by hand. The potentials have no explicit long-range electrostatics. PET-MAD's energies favour large dipoles more than r²SCAN's do, so it probably exaggerates differences between layers. The slab's free faces can set its gap. The melt's height is fixed by an assumed volume for each oxide, which the added thickness mostly repeats.", "note": "This is one small glass. Its step scatters from glass to glass by 0.6 to 1.2 V, depending on the layer, so only the mean of many is a prediction. A state's shares are as our DFT code divides it among the atoms, and another division would give other shares.", "caution": "Some of these results are doubtful; see the notes after them.", "zero_of_the_shifts": "The blank only adds HfO₂ to HfO₂, which should shift nothing, yet its vacuum step lies 0.26 ± 0.05 V from that of the stack with no layer, for an unknown cause. So the zero of these shifts is unsure by about that much, and those from the blank were mostly more negative than the measured ones.", "threshold_shift_of_all_cells_V": {"mean": -0.492, "standard_error": 0.078, "cells": 128, "mean_from_the_stack_with_no_layer": -0.228}, "r2SCAN": {"vacuum_step_hafnia_less_silica_eV": -1.452, "slab_gap_eV": 3.035, "highest_filled_state_shares": {"Si": 0.01, "O": 0.72, "Hf": 0.04, "Sm": 0.01, "Te": 0.22}, "lowest_empty_state_shares": {"Si": 0.03, "O": 0.43, "Hf": 0.01, "Sm": 0.05, "Te": 0.49}, "threshold_shift_V": -0.461, "largest_force_left_eV_per_angstrom": 0.089, "dopants": {"Sm": {"effective_coordination_number": 5.86, "oxygen_bond_angstrom": 2.358, "share_of_its_oxygens_on_Si": 0.26, "share_of_its_oxygens_on_Hf": 0.7}, "Te": {"effective_coordination_number": 3.29, "oxygen_bond_angstrom": 1.924, "share_of_its_oxygens_on_Si": 0.43, "share_of_its_oxygens_on_Hf": 0.43}}, "Si_O_Si_bridges": 41, "oxygens_on_one_Si": 14, "O_O_bonds": 0}, "structure_from_the_learned_potentials": {"cell_angstrom": [10.5, 10.5, 30.0], "elements": "Si Si O O O O Si Si O Si Si Si O O Si O O O O O Si Si Si O Si Si O O Si Si O Si O O O O O Si Si O O O O O O O O O O O Si O Si O O O Si O O O Si O O O O O O O O Si Si O O O O O O O O Hf Hf O Hf Hf O O Hf O O Hf Hf O O O Hf O O O O O O O Hf O O Hf Hf Hf Hf O O Hf Hf O O O Hf Hf O O O O O O Hf O O Hf Hf O O O O Hf O O Hf O O O Hf O Hf O Sm O O Sm O Te O O O Sm O O Te Sm Te O O Te O O O O", "tags": "0101000101110111110101010110000011101111000110111011010110100001100110101222221122222221122112121212111111122221122122211121221212122111112211111111111111111111111111", "positions_angstrom": [[0.085, 1.847, 6.438], [1.109, 8.274, 9.528], [5.733, 1.923, 9.1], [3.001, 3.339, 12.555], [9.48, 2.924, 5.806], [9.494, 8.159, 6.377], [8.336, 3.964, 6.433], [1.193, 0.109, 11.703], [6.788, 7.422, 6.148], [3.121, 2.291, 11.388], [6.883, 1.635, 10.181], [5.299, 10.477, 12.079], [6.843, 3.628, 5.859], [2.973, 7.187, 11.823], [4.446, 7.527, 11.368], [0.585, 8.799, 14.58], [5.308, 6.146, 11.73], [10.021, 0.26, 11.974], [8.656, 5.58, 6.329], [6.857, 6.939, 13.544], [0.212, 9.227, 6.729], [9.816, 4.614, 11.202], [4.4, 2.756, 8.705], [9.076, 3.89, 12.485], [8.275, 7.118, 6.809], [8.751, 7.059, 9.934], [1.437, 9.328, 10.754], [4.267, 8.167, 5.366], [3.259, 9.254, 6.116], [3.869, 7.798, 8.484], [1.657, 8.867, 6.005], [5.261, 3.991, 6.12], [7.883, 1.767, 13.358], [8.668, 5.535, 10.465], [1.137, 4.97, 17.595], [4.216, 2.88, 5.494], [5.025, 8.894, 12.062], [4.29, 4.992, 15.732], [5.858, 5.698, 13.179], [3.6, 3.11, 10.046], [1.594, 2.156, 5.888], [10.28, 0.24, 6.241], [2.362, 7.375, 8.912], [4.756, 7.857, 9.808], [1.721, 1.476, 11.055], [8.092, 7.309, 8.43], [8.341, 1.538, 9.491], [6.573, 0.329, 11.118], [6.621, 4.269, 13.331], [3.715, 9.208, 7.687], [7.622, 3.238, 12.588], [8.0, 7.885, 11.157], [5.203, 6.975, 6.045], [6.914, 2.913, 11.188], [8.313, 3.641, 8.014], [3.068, 3.975, 15.744], [8.055, 7.771, 12.786], [0.012, 2.103, 8.039], [10.338, 7.379, 9.944], [4.516, 6.73, 7.485], [3.172, 1.799, 6.165], [5.078, 5.465, 5.42], [3.427, 1.845, 7.776], [0.644, 5.256, 11.707], [10.07, 3.459, 10.105], [3.462, 0.288, 5.609], [4.916, 3.97, 7.732], [7.096, 0.757, 16.466], [7.963, 9.376, 13.331], [9.313, 2.744, 8.907], [1.951, 9.632, 14.563], [0.502, 9.185, 8.347], [8.647, 9.152, 21.085], [4.4, 4.294, 22.821], [1.924, 2.538, 24.579], [4.733, 6.044, 24.633], [9.983, 2.536, 24.633], [1.924, 6.041, 24.58], [0.66, 2.118, 19.912], [10.225, 7.077, 15.168], [3.29, 9.54, 23.106], [7.173, 9.542, 24.577], [5.878, 7.79, 24.207], [0.626, 4.286, 24.208], [4.4, 0.792, 22.822], [1.872, 7.791, 22.62], [0.625, 7.787, 24.207], [3.114, 5.8, 21.11], [8.218, 0.565, 19.201], [0.629, 0.787, 24.209], [8.541, 9.539, 23.106], [10.394, 2.651, 16.999], [7.59, 2.935, 18.223], [9.653, 0.788, 22.821], [1.42, 9.613, 17.774], [7.123, 7.787, 22.62], [5.765, 4.613, 16.286], [1.924, 9.539, 24.579], [6.083, 9.61, 20.682], [7.174, 6.042, 24.58], [9.644, 4.236, 19.302], [10.175, 0.033, 17.651], [7.665, 4.418, 20.153], [5.968, 3.05, 20.318], [7.716, 5.677, 18.446], [10.372, 8.072, 20.674], [4.494, 4.502, 20.497], [3.289, 6.043, 23.106], [5.875, 0.79, 24.208], [4.732, 9.54, 24.633], [7.17, 2.539, 24.578], [4.522, 9.574, 19.33], [9.7, 6.056, 18.137], [9.983, 6.037, 24.631], [1.873, 4.29, 22.623], [3.985, 6.373, 16.62], [8.54, 2.537, 23.107], [8.54, 6.038, 23.106], [4.73, 2.543, 24.634], [0.72, 6.449, 19.694], [3.125, 2.654, 20.941], [9.066, 7.887, 19.087], [9.65, 4.286, 22.822], [8.389, 2.535, 20.935], [3.29, 2.542, 23.106], [7.122, 0.789, 22.622], [2.88, 0.35, 18.675], [5.875, 4.291, 24.209], [9.578, 2.072, 18.683], [7.12, 4.291, 22.623], [8.546, 6.174, 21.022], [1.873, 0.792, 22.621], [9.651, 7.789, 22.819], [7.188, 7.772, 20.401], [6.051, 8.584, 15.703], [1.268, 5.865, 14.784], [6.866, 1.117, 20.52], [6.005, 5.835, 20.403], [4.401, 7.792, 22.819], [9.983, 9.537, 24.632], [2.107, 0.841, 20.481], [3.424, 9.795, 20.978], [2.569, 6.423, 18.023], [5.582, 0.83, 18.776], [6.499, 6.65, 16.895], [9.368, 7.1, 13.384], [3.346, 4.737, 18.9], [2.378, 5.39, 12.865], [2.07, 10.353, 16.005], [0.802, 4.043, 15.911], [0.88, 9.596, 19.98], [1.83, 0.032, 13.207], [5.559, 0.245, 13.709], [8.226, 9.514, 17.6], [3.189, 8.275, 18.5], [9.671, 5.259, 16.165], [9.113, 0.337, 13.636], [1.329, 4.315, 20.347], [6.132, 2.119, 17.345], [8.631, 7.551, 16.486], [6.254, 8.261, 18.569], [4.87, 9.923, 15.291], [0.887, 7.622, 17.226], [3.449, 8.888, 14.46], [4.154, 1.02, 11.641], [4.549, 5.6, 14.17]]}, "structure_after_r2SCAN": {"cell_angstrom": [10.5, 10.5, 30.0], "elements": "Si Si O O O O Si Si O Si Si Si O O Si O O O O O Si Si Si O Si Si O O Si Si O Si O O O O O Si Si O O O O O O O O O O O Si O Si O O O Si O O O Si O O O O O O O O Si Si O O O O O O O O Hf Hf O Hf Hf O O Hf O O Hf Hf O O O Hf O O O O O O O Hf O O Hf Hf Hf Hf O O Hf Hf O O O Hf Hf O O O O O O Hf O O Hf Hf O O O O Hf O O Hf O O O Hf O Hf O Sm O O Sm O Te O O O Sm O O Te Sm Te O O Te O O O O", "tags": "0101000101110111110101010110000011101111000110111011010110100001100110101222221122222221122112121212111111122221122122211121221212122111112211111111111111111111111111", "positions_angstrom": [[0.085, 1.847, 6.438], [1.119, 8.284, 9.524], [5.733, 1.923, 9.1], [3.047, 3.245, 12.567], [9.48, 2.924, 5.806], [9.494, 8.159, 6.377], [8.336, 3.964, 6.433], [1.247, 0.166, 11.627], [6.788, 7.422, 6.148], [3.15, 2.277, 11.331], [6.913, 1.679, 10.155], [5.355, 10.54, 12.018], [6.843, 3.628, 5.859], [3.095, 7.262, 11.821], [4.558, 7.603, 11.353], [0.737, 9.006, 14.494], [5.464, 6.246, 11.696], [10.094, 0.339, 11.95], [8.656, 5.58, 6.329], [6.986, 7.027, 13.584], [0.212, 9.227, 6.729], [9.86, 4.655, 11.163], [4.4, 2.756, 8.705], [9.153, 3.956, 12.473], [8.275, 7.118, 6.809], [8.762, 7.086, 9.925], [1.464, 9.34, 10.739], [4.267, 8.167, 5.366], [3.259, 9.254, 6.116], [3.869, 7.798, 8.484], [1.657, 8.867, 6.005], [5.261, 3.991, 6.12], [7.968, 1.842, 13.306], [8.684, 5.567, 10.468], [1.302, 5.219, 17.528], [4.216, 2.88, 5.494], [5.154, 8.948, 12.066], [4.396, 5.163, 15.695], [5.994, 5.797, 13.148], [3.627, 3.173, 10.041], [1.594, 2.156, 5.888], [10.28, 0.24, 6.241], [2.362, 7.375, 8.912], [4.788, 7.922, 9.783], [1.75, 1.509, 10.917], [8.092, 7.309, 8.43], [8.362, 1.53, 9.469], [6.644, 0.38, 11.094], [6.712, 4.35, 13.286], [3.715, 9.208, 7.687], [7.696, 3.303, 12.542], [8.026, 7.935, 11.139], [5.203, 6.975, 6.045], [6.981, 2.975, 11.146], [8.313, 3.641, 8.014], [3.189, 4.135, 15.717], [8.146, 7.883, 12.761], [0.012, 2.103, 8.039], [10.349, 7.393, 9.939], [4.516, 6.73, 7.485], [3.172, 1.799, 6.165], [5.078, 5.465, 5.42], [3.427, 1.845, 7.776], [0.707, 5.305, 11.609], [10.071, 3.472, 10.093], [3.462, 0.288, 5.609], [4.916, 3.97, 7.732], [7.11, 1.234, 16.368], [8.039, 9.488, 13.274], [9.313, 2.744, 8.907], [2.096, 9.852, 14.49], [0.502, 9.185, 8.347], [8.846, 9.481, 20.999], [4.616, 4.616, 22.734], [2.14, 2.861, 24.491], [4.948, 6.366, 24.545], [10.198, 2.859, 24.546], [2.14, 6.364, 24.492], [0.815, 2.368, 19.846], [10.396, 7.302, 15.096], [3.506, 9.863, 23.018], [7.388, 9.865, 24.49], [6.094, 8.112, 24.12], [0.842, 4.608, 24.121], [4.616, 1.114, 22.734], [2.088, 8.114, 22.533], [0.841, 8.11, 24.12], [3.335, 6.148, 21.024], [8.355, 0.869, 19.125], [0.844, 1.109, 24.121], [8.756, 9.862, 23.018], [10.5, 2.93, 16.988], [7.699, 3.265, 18.192], [9.868, 1.11, 22.733], [1.562, 9.911, 17.694], [7.339, 8.11, 22.533], [5.878, 4.779, 16.248], [2.14, 9.861, 24.491], [6.264, 9.894, 20.611], [7.39, 6.365, 24.493], [9.787, 4.542, 19.235], [10.326, 0.319, 17.589], [7.838, 4.73, 20.099], [6.136, 3.355, 20.281], [7.868, 6.006, 18.396], [10.534, 8.385, 20.575], [4.679, 4.827, 20.415], [3.505, 6.365, 23.019], [6.091, 1.112, 24.121], [4.948, 9.862, 24.545], [7.386, 2.861, 24.49], [4.699, 9.857, 19.244], [9.847, 6.359, 18.068], [10.199, 6.36, 24.543], [2.088, 4.612, 22.535], [4.099, 6.582, 16.506], [8.755, 2.859, 23.019], [8.756, 6.36, 23.018], [4.946, 2.866, 24.546], [0.912, 6.79, 19.563], [3.32, 2.956, 20.848], [9.214, 8.2, 18.996], [9.866, 4.608, 22.734], [8.579, 2.83, 20.835], [3.506, 2.865, 23.018], [7.338, 1.112, 22.534], [3.046, 0.644, 18.572], [6.091, 4.614, 24.122], [9.698, 2.366, 18.682], [7.336, 4.614, 22.535], [8.769, 6.495, 20.938], [2.088, 1.115, 22.534], [9.867, 8.111, 22.731], [7.374, 8.079, 20.301], [6.238, 9.026, 15.698], [1.406, 6.055, 14.75], [7.023, 1.406, 20.456], [6.202, 6.142, 20.354], [4.617, 8.114, 22.732], [10.198, 9.86, 24.545], [2.306, 1.145, 20.383], [3.615, 10.103, 20.891], [2.707, 6.735, 17.936], [5.734, 1.123, 18.746], [6.647, 6.912, 16.74], [9.499, 7.273, 13.329], [3.547, 5.07, 18.808], [2.478, 5.393, 12.822], [2.169, 10.642, 15.897], [0.906, 4.264, 15.89], [1.07, 9.89, 19.89], [1.964, 0.176, 13.096], [5.619, 0.45, 13.607], [8.281, 9.86, 17.415], [3.366, 8.573, 18.368], [9.809, 5.498, 16.128], [9.193, 0.434, 13.596], [1.499, 4.603, 20.259], [6.183, 2.521, 17.358], [8.816, 7.806, 16.38], [6.383, 8.543, 18.499], [4.969, 10.277, 15.247], [1.044, 7.908, 17.115], [3.61, 9.14, 14.466], [4.174, 0.99, 11.495], [4.688, 5.716, 14.13]]}, "notes_on_the_results": {"known_limit": "Where our DFT code holds a lanthanide's 4f shell in the core, it uses pslibrary's PAW files with an added f projector. That projector was set by agreement with VASP, so a repeat in VASP isn't wholly independent. "}, "run_times": ["melt and quench of 2 cells with the learned potential PET-MAD, 64 runs (166 atoms): 2,149 to 7,914 s each on 4 vCPUs (AMD EPYC, Intel Xeon).", "r²SCAN relaxation in our DFT code, 128 runs (166 atoms): 129 to 959 s each on 16 vCPUs (AMD EPYC, Intel Xeon).", "HSE06 single point in our DFT code, 4 runs (166 atoms): 522 to 1,186 s each on 16 vCPUs (AMD EPYC, Intel Xeon)."]}